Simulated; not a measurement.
{"formula": "Ba2NiPd", "space_group": "R3m", "property": "relaxed structure and formation energy", "method": {"name": "r²SCAN+rVV10", "program": "dft", "known_error": "On layered crystals in our tests, it missed measured formation enthalpies by 0.08 eV per atom and volumes by 1.9% on average. Its competing phases and elements may have used any of our builds. Put on one zero, their energies agreed within 0.13 meV per atom in nine of ten, but about one magnetic run in fifty ended in another state."}, "notes": ["A learned potential took the relaxation's first steps, and DFT finished it. No distortion of lower symmetry was looked for, except any that an order of spins or orbitals brings, so the crystal may be unstable against one.", "The hull is built from a list of measured and predicted phases of these elements, in the same method. Most of those were relaxed by a learned potential and then loosely by DFT, which in a few left the potential's cell as it was.", "In our tests the cohesive energies of 22 transition metals missed by 0.4 eV per atom on average, and a compound carries its elements' errors in proportion.", "The states at the Fermi level are averaged over about 0.1 eV.", "A label such as Ba1 counts that element's sites, in the structure's order.", "Our list of phases has no other structure of this formula, so none was compared."], "caution": "Some of these results are doubtful; see the notes after them.", "values": {"formation_energy_eV_per_atom": -0.225, "energy_above_hull_meV_per_atom": 86, "cohesive_energy_eV_per_atom": 3.68, "band_gap_eV": 0.0, "states_at_fermi_level_per_eV_per_atom": 0.56, "unenhanced_sommerfeld_coefficient_mJ_per_K2_per_mol_of_atoms": 1.32, "density_g_per_cm3": 5.28, "volume_Å3_per_atom": 34.59, "magnetic_order": "ferromagnetic", "kind_of_order_is_decided_in_this_method": false, "net_moment_μB_per_formula_unit": 0.15, "dimensions_of_bonding": 2, "is_polar": true, "nearest_neighbours_Å": {"Ni–Pd": 2.52, "Ba–Ni": 3.25, "Ba–Pd": 3.25}, "neighbours": {"Ba1": "3 Ni at 3.25 Å and 3 Pd at 3.25 Å", "Ba2": "3 Pd at 3.25 Å and 3 Ni at 3.25 Å", "Ni": "3 Pd at 2.52 Å and 6 Ba at 3.25 Å", "Pd": "3 Ni at 2.52 Å and 6 Ba at 3.25 Å"}, "lowest_mixture_of_other_formulas": [{"formula": "Ba2Pd", "space_group": "R3m", "share_of_atoms": 0.75, "formation_energy_eV_per_atom": -0.415, "structure_is_from": "OQMD"}, {"formula": "Ni", "share_of_atoms": 0.25}], "energy_above_that_mixture_meV_per_atom": 86}, "structure": {"cell": {"a": 4.368, "c": 25.119}, "sites": [["Ba", "3a", 0, 0, 0], ["Ba", "3a", 0, 0, 0.1633], ["Ni", "3a", 0, 0, 0.4148], ["Pd", "3a", 0, 0, 0.7485]], "relaxed_in": "r²SCAN+rVV10", "before_relaxation": {"source": "a calculated one from the Alexandria database", "space_group": "Cm", "cell": {"a": 7.724, "b": 4.457, "c": 8.751, "beta": 106.52}, "sites": [["Ba", "2a", 0, 0, 0], ["Ba", "2a", 0.1578, 0, 0.49], ["Ni", "2a", 0.4119, 0, 0.2443], ["Pd", "2a", 0.7457, 0, 0.2456]]}}, "notes_on_the_results": {"notes": ["The crystal's relaxation began in space group Cm with 4 atoms in the primitive cell, and ended within 0.03 Å of the higher symmetry of space group R3m.", "The strongest bonds, judged by their lengths, form layers, and the shortest contact between those is Ba–Ba at 4.96 Å.", "The formation energy is relative to bcc Ba, ferromagnetic fcc Ni and fcc Pd (ferromagnetic in r²SCAN+rVV10, unlike the real metal; the moments lower that metal by about 10 meV per Pd atom).", "The magnetic order is undecided, since the lowest states are too close to rank with confidence. DFT often gives a metal weak moments that the real one lacks, so this one's may not be real."]}, "run_times": {"relaxation_and_ground_state": ["The learned potential PET-OMat, first guess at the structure, which DFT may not use (4 atoms): 9 s on 4 vCPUs (Intel Xeon).", "r²SCAN+rVV10 single point, 4 runs (4 atoms): from 18 s (64 k-points, spin-polarised) to 55 s (324 k-points, spin-polarised, light settings) on 4 vCPUs (Intel Xeon), summing to 2.4 min.", "r²SCAN+rVV10 single point, 4 runs (spin-polarised, light settings): from 23 s (4 atoms, 384 k-points) to 79 s (8 atoms, 192 k-points) on 16 vCPUs (Intel Xeon), summing to 2.8 min.", "r²SCAN+rVV10 relaxation, 7 runs: from 26 s (4 atoms, 288 k-points, 6 steps) to 4.2 min (8 atoms, 800 k-points, spin-polarised, 6 steps) on 16 vCPUs (Intel Xeon), summing to 15 min.", "r²SCAN+rVV10 single point with band energies (4 atoms, 1,600 k-points, bands at 458 k-points, spin-polarised): 85 s on 16 vCPUs (Intel Xeon).", "Together these used 5.3 vCPU-hours."]}}